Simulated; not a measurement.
{"formula": "AlOCl", "space_group": "Pmmn", "property": "lattice thermal conductivity", "of": {"temperature_K": 300}, "method": {"name": "the phonons' Boltzmann equation with three-phonon, four-phonon and isotope scattering, and wave-like tunnelling between branches, on forces from r²SCAN+rVV10", "program": "The DFT code, phono3py 4.13 and FourPhonon 1.3, with our own scripts for the force constants", "known_error": "In our test of r²SCAN+rVV10 near 300 K on 14 crystals of layers or chains, and none of molecules, it was typically a factor of 1.4 from the measured value, and mostly too high."}, "notes": ["The conductivity is a mean over directions, for the perfect lattice as it is at 0 K, whether or not that survives to this temperature.", "The force constants were fitted to the forces in 156 randomly displaced supercells, with Born charges found by perturbation theory with r²SCAN.", "Across weak bonds the value is the least sure: in three layered crystals, other random supercells moved it by 11 to 24%, and the ratio of the best direction to the worst by up to 37%.", "The strongest bonds set the cubic forces' share, which says little of a loosely held atom.", "The carriers' medians are weighted by the heat that each mode carries, and that of the free path needn't be the product of the other two. These medians follow whichever modes still carry the heat, so more scattering can raise them.", "The carriers' speed along a direction is only its part that way, and the figures that name no direction are of the mean.", "Branches are counted from the lowest at each wavevector.", "The phonons' mesh has 1,995 wavevectors, and a listed mode's share of the heat is that of all its equivalent wavevectors together. The modes nearest Γ also stand for the longer waves that the mesh misses, so their shares, and those of the lowest frequencies, depend on the mesh.", "Tunnelling between branches is in the conductivity, and is left out of the shares of the heat and of the medians.", "The grains' walls are taken to scatter every phonon. The values by axis within one grain include tunnelling.", "The crystal is taken as perfectly ordered, and any mixing of its elements on one kind of site, as in a solid solution, would usually lower the conductivity, and greatly if their masses differ widely.", "Wavevectors q are in the reciprocal axes of the conventional cell.", "The remaining notes are on the crystal's structure and ground state.", "The gap in r²SCAN+rVV10 is typically 20 to 30% too narrow, by our tests."], "caution": "Some of these results are doubtful; see the notes after them.", "structure": {"origin_choice": 2, "cell": {"a": 3.142, "b": 3.612, "c": 7.787}, "sites": [["Al", "2a", 0.25, 0.25, 0.1056], ["O", "2b", 0.25, 0.75, 0.0496], ["Cl", "2b", 0.25, 0.75, 0.6797]], "relaxed_in": "r²SCAN+rVV10", "starting_structure": "a calculated one from the Materials Project"}, "values": {"conductivity_W_per_m_K": 21, "conductivity_by_axis_W_per_m_K": {"a": 32, "b": 26, "c": 3.6}, "isotopically_pure_conductivity_W_per_m_K": 21, "conductivity_in_100_nm_grains_W_per_m_K": 10, "conductivity_by_axis_within_one_100_nm_grain_W_per_m_K": {"a": 16, "b": 14, "c": 1.1}, "frequency_below_which_heat_is_carried_in_100_nm_grains_cm-1": {"50%": 132, "90%": 389}, "percent_of_heat_by_the_lowest_three_branches_in_100_nm_grains": 59, "lattice_thermal_diffusivity_mm2_per_s": 9.7, "isochoric_heat_capacity_MJ_per_m3_K": 2.12, "heat_carriers": {"median_free_path_nm": 99, "median_speed_km_per_s": 4.6, "median_lifetime_ps": 23, "percent_of_heat_capacity_that_carries_half_the_heat": 0.83}, "heat_carriers_along_the_best_direction": {"median_speed_km_per_s": 4.6, "median_lifetime_ps": 23, "percent_of_heat_capacity_that_carries_half_the_heat": 0.4}, "heat_carriers_along_the_worst_direction": {"median_speed_km_per_s": 2.8, "median_lifetime_ps": 120, "percent_of_heat_capacity_that_carries_half_the_heat": 0.04}, "frequency_below_which_heat_is_carried_cm-1": {"50%": 73, "90%": 278}, "percent_of_heat_by_frequency_cm-1": {"0 to 50": 32, "50 to 100": 31, "100 to 150": 12, "150 to 200": 8, "200 to 250": 5, "250 to 300": 2, "300 to 350": 2, "350 to 400": 2, "over 400": 5}, "percent_of_heat_by_branch": {"1": 20, "2": 28, "3": 29, "4": 5, "5": 4, "6": 2, "7 to 18": 11}, "modes_that_carry_the_most_heat": [{"branch": 2, "at": "q = (1/19, 0, 0)", "equivalent_wavevectors": 2, "frequency_cm-1": 32, "speed_km_per_s": 5.6, "lifetime_ps": 440, "percent_of_heat": 5.3}, {"branch": 2, "at": "q = (1/19, 0, 1/7)", "equivalent_wavevectors": 4, "frequency_cm-1": 35, "speed_km_per_s": 5.2, "lifetime_ps": 190, "percent_of_heat": 3.9}, {"branch": 2, "at": "q = (0, 1/15, 0)", "equivalent_wavevectors": 2, "frequency_cm-1": 36, "speed_km_per_s": 5.6, "lifetime_ps": 250, "percent_of_heat": 3.5}, {"branch": 2, "at": "q = (0, 1/15, 1/7)", "equivalent_wavevectors": 4, "frequency_cm-1": 38, "speed_km_per_s": 5.3, "lifetime_ps": 140, "percent_of_heat": 2.9}, {"branch": 3, "at": "q = (1/19, 0, 1/7)", "equivalent_wavevectors": 4, "frequency_cm-1": 51, "speed_km_per_s": 8.1, "lifetime_ps": 56, "percent_of_heat": 2.7}, {"branch": 3, "at": "q = (1/19, 1/15, 1/7)", "equivalent_wavevectors": 8, "frequency_cm-1": 75, "speed_km_per_s": 7.8, "lifetime_ps": 33, "percent_of_heat": 2.7}, {"branch": 3, "at": "q = (1/19, 0, 0)", "equivalent_wavevectors": 2, "frequency_cm-1": 48, "speed_km_per_s": 8.6, "lifetime_ps": 69, "percent_of_heat": 2.0}, {"branch": 3, "at": "q = (0, 0, 1/7)", "equivalent_wavevectors": 2, "frequency_cm-1": 25, "speed_km_per_s": 3.9, "lifetime_ps": 260, "percent_of_heat": 1.8}], "heat_capacity_weighted_anharmonic_linewidth_percent_of_frequency": 1.8, "cubic_forces_at_classical_thermal_displacements_percent_of_harmonic": 12, "four_phonon_percent_of_heat_carrying_phonons_scattering": 5, "tunnelling_percent_of_conductivity": 1}, "ground_state": {"method": "r²SCAN+rVV10", "program": "dft", "energy_above_hull_meV_per_atom": 5, "magnetic_order": "none"}, "notes_on_the_results": {"notes": ["The conductivity would be 6% higher without four-phonon scattering, and 1% lower in the relaxation-time approximation.", "Our own correction for the longest sound waves, which phono3py's mesh samples poorly, gives 13% of the conductivity.", "By the fitted force constants, the lowest optical mode at Γ is 126 cm⁻¹, moving the atoms mostly along b, with 99% of its kinetic energy on Cl; and the lowest mode of the waves that double the cell, at q = (0, 0, 1/2), is 31 cm⁻¹, moving the atoms mostly along a, with 42% of its kinetic energy on Cl, 38% on Al and 20% on O. Under 40 cm⁻¹ the fit can be off by tens of cm⁻¹, and can hide a weak instability. A mode can be low because its atoms are heavy, so these shares needn't show which atom is held most loosely.", "A separate calculation of its harmonic spectrum, by frozen waves, found no imaginary mode at its own wavevectors.", "The remaining notes are on the crystal's structure and ground state.", "An estimate puts this formula's other structure higher. It rests on a stored DFT result in the DFT code's r²SCAN, shifted by a fit to the scale of the DFT code's r²SCAN+rVV10. Only the shift depends on a structure that a learned potential relaxed."]}, "run_times": {"this_property": ["Drawing of randomly displaced supercells: 2 s on 4 vCPUs (AMD EPYC).", "r²SCAN+rVV10 single point, 156 runs: from 4 s (18 atoms, 12 k-points) to 14 s (30 atoms, 12 k-points) on 4 vCPUs (AMD EPYC), summing to 17 min.", "r²SCAN+rVV10 single point, 4 runs (30 atoms): from 4 s to 7 s (both of those: 18 k-points) on 16 vCPUs (AMD EPYC), summing to 23 s.", "r²SCAN DFPT permittivity and Born charges with their ground state (6 atoms, 100 k-points, further k-points of its own for the field's response): 13 s on 4 vCPUs (AMD EPYC).", "phono3py and FourPhonon, phonon Boltzmann transport with three-phonon scattering and randomly sampled four-phonon processes, after a fit of force constants to given forces (6 atoms, 1,995 three-phonon q-points): 4.2 min on 16 vCPUs (AMD EPYC).", "Together these used 2.4 vCPU-hours."]}}